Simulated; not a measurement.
{"material": "amorphous Fe₅₂Co₃₀Hf₁₈", "nominal_atomic_percent": {"Co": 30.0, "Fe": 52.0, "Hf": 18.0}, "how_its_cells_were_made": "The learned potential PET-OMat-S 1.0 cooled 4 melts of about 100 atoms (starting temperature 1800 to 2000 K) at 14 to 16 K/ps, with its pressure corrected to DFT's, to 45% of their starting temperature, and then to 300 K in a few ps. VASP, in r²SCAN at one k-point, with collinear spin from a ferromagnetic start, then relaxed each glass's atoms and volume at 0 K. So fast a quench leaves more disorder than a real glass has, and the composition may really crystallise or unmix.", "cell": "Number 1 of 4. One cell's values scatter about the glass's.", "atoms_in_the_cell": {"Co": 30, "Fe": 52, "Hf": 18}, "structure": {"method": "A learned potential's quench, relaxed in r²SCAN by VASP.", "cubic_cell_side_angstrom": 10.978, "positions_angstrom": {"Co": [[2.04, 6.35, 2.3], [7.06, 8.53, 1.12], [2.38, 9.41, 10.95], [8.43, 4.11, 5.16], [2.37, 5.46, 9.52], [7.52, 2.31, 0.74], [6.21, 4.51, 8.62], [4.67, 9.01, 0.35], [9.36, 8.28, 2.3], [7.12, 0.06, 4.0], [7.56, 9.78, 10.23], [4.11, 4.99, 3.14], [7.63, 6.31, 1.64], [4.78, 3.11, 7.21], [3.74, 0.38, 10.36], [7.1, 8.09, 3.56], [7.17, 4.7, 10.88], [9.71, 3.21, 7.2], [0.94, 4.07, 1.93], [3.33, 2.92, 9.78], [0.97, 7.96, 9.71], [2.0, 9.21, 5.82], [10.41, 2.64, 9.31], [4.64, 2.32, 0.69], [4.25, 8.93, 4.36], [2.22, 1.89, 0.81], [0.18, 6.66, 3.67], [4.73, 0.47, 4.23], [5.68, 4.05, 1.76], [2.72, 9.76, 8.34]], "Fe": [[7.86, 8.38, 8.36], [3.05, 7.05, 0.33], [8.25, 3.05, 9.47], [10.13, 7.47, 7.94], [9.76, 9.73, 9.2], [3.35, 1.98, 5.66], [2.09, 4.93, 6.33], [5.9, 0.03, 0.4], [0.7, 8.09, 1.25], [7.34, 2.89, 7.19], [9.01, 0.83, 10.2], [6.07, 7.2, 7.51], [10.79, 8.0, 5.63], [8.68, 2.07, 3.29], [9.19, 9.59, 6.83], [10.07, 5.93, 1.85], [4.7, 4.76, 10.37], [3.03, 4.47, 0.98], [6.04, 1.46, 2.35], [10.18, 4.11, 3.52], [1.64, 7.18, 7.48], [0.53, 9.51, 7.67], [10.29, 0.18, 3.29], [6.45, 5.02, 6.23], [3.79, 0.11, 1.78], [3.99, 8.24, 6.82], [7.8, 0.19, 8.14], [0.8, 5.89, 0.2], [1.33, 10.86, 1.78], [8.21, 7.24, 6.09], [3.61, 1.14, 8.11], [1.7, 0.52, 6.8], [10.44, 9.98, 0.53], [8.11, 4.1, 2.33], [5.38, 6.91, 5.17], [3.92, 10.56, 6.25], [0.05, 5.33, 8.91], [5.8, 1.02, 6.68], [4.11, 4.41, 5.27], [2.88, 8.81, 2.41], [10.36, 0.88, 7.64], [1.13, 3.54, 10.49], [8.98, 9.3, 4.43], [9.57, 4.45, 0.01], [0.56, 9.06, 3.46], [5.62, 9.78, 2.64], [3.57, 7.77, 9.17], [10.94, 10.53, 5.46], [2.34, 10.91, 4.17], [1.7, 4.49, 4.06], [6.6, 5.44, 3.77], [8.84, 6.36, 3.95]], "Hf": [[10.46, 2.03, 1.28], [8.2, 10.74, 1.78], [1.57, 3.04, 7.81], [3.26, 2.53, 3.0], [6.14, 2.83, 4.56], [5.91, 1.94, 9.42], [5.34, 9.87, 8.72], [9.34, 7.43, 10.69], [8.6, 1.08, 5.66], [10.6, 5.34, 6.05], [0.49, 2.21, 4.9], [2.63, 6.94, 4.78], [1.1, 0.52, 9.79], [6.49, 9.44, 5.88], [5.01, 7.07, 2.25], [8.37, 5.5, 8.28], [4.08, 5.6, 7.68], [6.12, 7.07, 10.15]]}}, "density": {"method": "The volume that VASP's r²SCAN gave after the learned potential's quench.", "known_error": "Against 31 measured amorphous metals it was 3% high on average, and its root-mean-square error in a change was 9%.", "g_per_cm3": 9.9}}